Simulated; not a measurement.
{"formula": "CaLaTi2O6", "space_group": "P2", "property": "band gap and magnetic moments under pressure", "method": {"name": "r²SCAN+U (U = 1.4 eV on Ti), from cells of slightly less and more volume with the shape and atoms relaxed, at 0 K", "program": "dft", "known_error": "In our tests of r²SCAN on nine mostly stiff crystals without moments, the gap's dE/d ln V was on average 1.0 eV from the measured one and its dE/dP 7 meV per GPa, though a soft crystal's error per GPa can be many times that, and those tests say nothing of a magnet's slopes."}, "notes": ["The remaining notes are on the crystal's structure and ground state.", "The crystal lies 12 meV per atom above another structure of this formula, one built by analogy with a form of CaPrTi₂O₆, in space group Pc.", "r²SCAN+U can choose the wrong magnetic order, or give one to a crystal that really has none.", "A U can give moments to a compound with one d electron that really has none, as it does the metal SrVO₃, and VO₂, whose ions really pair.", "With a U, an order of the d orbitals can distort a crystal far more than it really does."], "caution": "Some of these results are doubtful; see the notes after them.", "structure": {"cell": {"a": 5.548, "b": 5.569, "c": 7.709, "beta": 90.77}, "sites": [["Ca", "1a", 0, 0, 0], ["Ca", "1d", 0.5, 0.5004, 0.5], ["La", "1b", 0, 0.0257, 0.5], ["La", "1c", 0.5, 0.5269, 0], ["Ti", "2e", 0.0001, 0.5159, 0.2491], ["Ti", "2e", 0.4986, 0.0153, 0.7491], ["O", "1a", 0, 0.4252, 0], ["O", "1b", 0, 0.5978, 0.5], ["O", "1c", 0.5, 0.0983, 0], ["O", "1d", 0.5, 0.9262, 0.5], ["O", "2e", 0.2339, 0.771, 0.7979], ["O", "2e", 0.2414, 0.2682, 0.2985], ["O", "2e", 0.2498, 0.7556, 0.2043], ["O", "2e", 0.2555, 0.284, 0.7046]], "relaxed_in": "r²SCAN+U (U = 1.4 eV on Ti)", "starting_structure": "a calculated one, made by putting other elements into a structure from the Materials Project or the Crystallography Open Database and relaxing it with the learned potential PET-OMat"}, "values": {"gap_slope_with_pressure_meV_per_GPa": -28.4, "gap_slope_with_log_volume_eV": 5.0, "least_direct_gap_slope_with_log_volume_eV": null, "log_moment_slope_with_log_volume": 0.39, "hydrostatic_bulk_modulus_GPa": 176}, "ground_state": {"method": "r²SCAN+U", "program": "dft", "energy_above_hull_meV_per_atom": 12, "band_gap_eV": 0.29, "magnetic_order": "antiferromagnetic", "kind_of_order_is_decided_in_this_method": false}, "notes_on_the_results": {"notes": ["With 1% less and more volume (steps of 0.01 in ln V), and the shape and atoms relaxed, in the same magnetic order, the pressure changes by +1.80 and −1.72 GPa, which is a bulk modulus of 176 GPa. Each 1% of volume changes a by 0.43%, b by 0.28% and c by 0.28%, and the angles too.", "The r²SCAN+U gap changes by −50 meV when squeezed and by +50 meV when stretched, so dE/d ln V is 5.00 eV and dE/dP is −28.4 meV per GPa.", "The least direct gap changes by +3 meV when squeezed and by −24 meV when stretched. Those make no single slope. The squeezed side alone gives a dE/d ln V of −0.31 eV and the stretched side −2.41, and neither counts as a result.", "The integral of the spin density's size, which is 0.11 μB per atom, changes by −0.40% when squeezed and by +0.38% when stretched, so d ln m/d ln V is 0.39.", "Its elastic constants didn't settle whether the structure is mechanically stable, and these results are for it with its symmetry kept.", "The remaining notes are on the crystal's structure and ground state.", "The crystal's structure is within 0.1 Å of space group C2.", "The crystal's relaxation began in space group R32 with 10 atoms in the primitive cell, and didn't keep that symmetry.", "The magnetic order is undecided, since the states that were compared may fill their orbitals differently.", "Against the structure on which the magnetic orders were first compared, the lowest one's relaxation strains the crystal by up to 1.5% and shifts atoms by up to 0.26 Å."]}, "run_times": {"this_property": ["r²SCAN+U relaxation in a fixed cell, 9 runs (40 atoms, 100 k-points, spin-polarised): from 83 s (1 step) to 9.4 min (7 steps) on 16 vCPUs, summing to 38 min.", "r²SCAN+U single point with band energies, 3 runs (40 atoms, 100 k-points, bands at 109 k-points, spin-polarised): 4.0 to 7.5 min each on 16 vCPUs, summing to 17 min.", "Together these used 14 vCPU-hours."]}}